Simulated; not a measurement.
{"formula": "NaInCr4S8", "space_group": "F-43m", "property": "electric field gradients and quadrupole couplings", "method": {"name": "r²SCAN", "program": "dft", "known_error": "In our tests on 74 crystals, none a known magnet or with a U, 83 quadrupole couplings lay typically 10% from the measured ones, but small ones can be far off, and in four salts with nearly degenerate d orbitals Fe's Mössbauer splittings were mostly 1.6 to 3 times too large."}, "notes": ["The gradients are for atoms at rest. Vzz is the tensor's principal value of largest size. A coupling is the size of eQVzz/h, for the isotope's tabulated quadrupole moment Q (Stone, IAEA, INDC(NDS)-0833, 2021). A site's number counts its element's sites in the structure's order.", "Spin–orbit coupling is left out, which can move the gradients at and beside In. In our tests it moved some heavy elements' by next to nothing, and Bi's in Bi₂Se₃ by over half.", "The gradients are those of the magnetic state, whose order, uneven filling of the orbitals or slight distortion can give a site a gradient or an asymmetry that the structure's symmetry forbids. Where it makes a site's atoms differ, the largest is given. An NQR line leaves out the hyperfine field of that order, which would split it.", "The remaining notes are on the crystal's structure and ground state.", "r²SCAN can choose the wrong magnetic order, or give one to a crystal that really has none."], "caution": "The crystal's structure or ground state is in some doubt; see the notes after the results.", "structure": {"cell": {"a": 10.338}, "sites": [["Na", "4a", 0, 0, 0], ["In", "4c", 0.25, 0.25, 0.25], ["Cr", "16e", 0.6296, 0.6296, 0.6296], ["S", "16e", 0.3889, 0.3889, 0.3889], ["S", "16e", 0.8579, 0.8579, 0.8579]], "relaxed_in": "r²SCAN", "starting_structure": "a calculated one, made by putting other elements into a structure from the Materials Project or the Crystallography Open Database and relaxing it with the learned potential PET-OMat"}, "values": {"sites": {"Na": {"Vzz_1e21_V_per_m2": 0.0}, "In": {"Vzz_1e21_V_per_m2": 0.0}, "Cr": {"Vzz_1e21_V_per_m2": -1.28, "asymmetry": 0.0, "isotope": "53Cr", "quadrupole_coupling_size_MHz": 4.64, "highest_NQR_line_MHz": 2.32}, "S1": {"Vzz_1e21_V_per_m2": 7.02, "asymmetry": 0.0, "Vzz_axis": "along ⟨111⟩ (towards a neighbouring In)", "isotope": "33S", "quadrupole_coupling_size_MHz": 11.8, "highest_NQR_line_MHz": 5.89}, "S2": {"Vzz_1e21_V_per_m2": -3.91, "asymmetry": 0.0, "Vzz_axis": "along ⟨111⟩ (towards a neighbouring Na)", "isotope": "33S", "quadrupole_coupling_size_MHz": 6.56, "highest_NQR_line_MHz": 3.28}}}, "ground_state": {"method": "r²SCAN", "program": "dft", "energy_above_hull_meV_per_atom": 8, "magnetic_order": "ferromagnetic"}, "notes_on_the_results": {"notes": ["By Löwdin's projections, S1's p orbital along the axis of Vzz holds 1.46 electrons, and the two across it 1.65 each on average; S2's p orbital along the axis of Vzz holds 1.65 electrons, and the two across it 1.56 each on average. These counts move charge from anions to cations, so they compare only between sites with like neighbours, and to about 0.03 electron. In our tests an imbalance of under 0.2 electron followed the gradient poorly.", "The remaining notes are on the crystal's structure and ground state.", "The gap depends on the magnetic order: on the k-points of the final runs in r²SCAN, an order with opposed spins at +4.8 meV per Cr has a gap about 0.6 eV wider than the given order's.", "Without a U, the gap in r²SCAN of a compound with moments on an open d shell can be several times too narrow."]}, "run_times": {"this_property": ["r²SCAN single point with electric field gradients (14 atoms, 6×6×6 k-mesh, spin-polarised): 85 s on 4 vCPUs (Intel Xeon).", "r²SCAN single point (14 atoms, 6×6×6 k-mesh, spin-polarised): 90 s on 4 vCPUs (Intel Xeon).", "Together these used 12 vCPU-minutes."]}}